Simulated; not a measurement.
{"property": "XPS core-level shifts at a defect", "host": "monoclinic HfO₂", "formula": "HfO2", "space_group": "P2_1/c", "defect": "Al on a site of Hf next to Zr on a site of Hf", "symbol": "Al_Hf–Zr_Hf(-1)", "charge": -1, "series": ["Core-level shifts of Al in monoclinic HfO₂", "Core-level shifts of Zr in monoclinic HfO₂", "Core-level shifts of the host's atoms around a guest on a site of Hf next to Zr on a site of Hf in monoclinic HfO₂"], "method": "Every value is calculated by DFT, and not measured, in the plane-wave PAW program VASP 6.6.1. The cell has 144 sites, on a lattice from r²SCAN in our DFT code, with one mean-value k-point, a cutoff of 410 eV and the PAW files Al_GW, Hf_sv_GW, O and Zr_sv. The start is the lowest state of this charge in an earlier search of many sites, shapes and spins, in r²SCAN and HSE06. Its relaxation is in the meta-GGA r²SCAN, as a closed shell. That state's bonds, charges and core levels are used to choose at most three atoms, within 5.5 Å of the defect. On that structure, r²SCAN, the screened hybrid HSE06 and the GGA PBEsol give each one's binding energy as the difference of two total energies (ΔSCF), without and with a whole core hole. Its electron leaves the cell, the valence electrons relax, and the atoms and the other core electrons are held. The hole has no spin, and there is no spin–orbit coupling. Such an energy holds a constant of the PAW file, so only its shift is given, from a reference in the same supercell. Our own code aligns each cell with the perfect one by its far atoms' core levels, and takes out the potential of a charged defect's images, as Kumagai and Oba's point charges (Phys. Rev. B 89, 195205) in the crystal's calculated static permittivity. Bader charges are from critic2, with the smooth valence density summed in the whole density's basins, so they can differ from all-electron ones. The warm-ups start from neutral atoms' density, which in a charged cell draws a harmless warning from VASP's mixer (BRMIX).", "definitions": "A positive shift is to a higher binding energy. It's that between two peaks of one sample, with one Fermi level, in the limit of few defects. A defect that moves the Fermi level also moves all the peaks together, which isn't counted. A charged defect's own potential is counted, with no screening by free carriers or by a nearby defect of the other sign. The initial-state part is from the Kohn–Sham core level in the ground state, and the screening part is the rest, which is negative where the electrons screen the hole better than at the reference. The final state is the one that an SCF with a closed shell reached, and there are no satellites, widths or intensities. Few atoms lie beside a dilute defect, so a shift doesn't show that its peak could be seen. A small v is a vacancy.", "lab_check": "This method missed its lab check, whose mark was a mean miss of 25%. On 36 shifts of a host's atom with one or two known bonds changed, r²SCAN's mean miss was 0.63 eV, or 56% of the measured shifts' mean size (59% in HSE06 and 52% in PBEsol). Of the 34 that were measured at 0.3 eV or more, it gave 33 the right sign and 1 almost no shift, but it gave the smaller shift of Si–H in silicon the wrong sign. All are lines of O, C, Si, Ge or As, so no metal's line was checked, and none was measured at a lone defect in a bulk crystal. They are of the same bond at a surface, at an interface or in a film, where its strain, screening and charge differ. Our shift was too large in 13 of the 14 where our defect was charged (mostly O–H), and too small in 15 of the 22 where it was neutral. On 6 shifts between two forms of a guest, mostly in heavily doped or implanted samples, r²SCAN's mean miss was 2.55 eV (89%), with every sign right. Most of that miss is from two shifts in SiO₂ between forms of opposite charge, which it made about 2.5 times too large.", "known_error": "In our tests in r²SCAN, a cell about twice as large moved 35 shifts at 16 charged defects by a mean 0.02 eV (1.5% of their mean size) and at most 0.08, and 12 shifts at 6 neutral ones by a mean 0.04 eV (6%) and at most 0.15, at a deep defect in silicon. A cutoff of 600 eV with harder PAW files for the light elements moved 20 shifts by a mean 0.01 eV (0.7%). Like atoms' core levels in the perfect cells differ by up to 0.04 eV, and mostly by under 0.01, so a shift of under 0.1 eV means little. Searching 61 defects again, with three times the random moves, found a lower state at 7 of their 183 stable charges (4%).", "notes": ["In our tests on a few gas molecules, the frozen core of this PAW file for Al put two Al 2p shifts a mean 0.15 eV (12%) off all-electron ΔSCF's in PySCF."], "lines": [{"line": "Al 2p", "atom": "Al1", "which": "the defect's own Al", "neighbours_in_r²SCAN": "6 O at 1.85 to 2.11 Å", "Bader_charge_in_r²SCAN_e": 2.52, "against": "the line of Al_Hf(-1) in the same crystal", "shift_eV": {"r²SCAN": 0.01, "HSE06": 0.01, "PBEsol": 0.01}, "agreement_between_methods": "The three methods agree that it's within 0.1 eV of zero. They span 0.00 eV.", "parts_in_r²SCAN_eV": {"initial_state": 0.02, "screening": -0.01}, "alignment_and_images_included_in_r²SCAN_eV": 0.03, "reference_sites_in_r²SCAN": [{"neighbours": "6 O at 1.85 to 2.12 Å", "Bader_charge_e": 2.52}]}, {"line": "Zr 3d", "atom": "Zr2", "which": "the defect's own Zr", "neighbours_in_r²SCAN": "7 O at 2.04 to 2.33 Å", "Bader_charge_in_r²SCAN_e": 2.66, "against": "the line of Zr_Hf(0) in the same crystal", "shift_eV": {"r²SCAN": -0.07, "HSE06": -0.07, "PBEsol": -0.09}, "agreement_between_methods": "The three methods agree that it's within 0.1 eV of zero. They span 0.02 eV.", "parts_in_r²SCAN_eV": {"initial_state": -0.05, "screening": -0.02}, "alignment_and_images_included_in_r²SCAN_eV": -0.26, "reference_sites_in_r²SCAN": [{"neighbours": "7 O at 2.05 to 2.26 Å", "Bader_charge_e": 2.66}]}, {"line": "O 1s", "atom": "O5", "which": "the O whose bonds the defect changes most, or one of several such, which is on or near a site of its own, 1.9 Å from the nearest part of the defect", "neighbours_in_r²SCAN": "1 Al at 1.94 Å, 1 Zr at 2.09 Å and 1 Hf at 2.14 Å", "Bader_charge_in_r²SCAN_e": -1.4, "against": "the line of O on the same kind of site in the perfect crystal", "shift_eV": {"r²SCAN": -0.42, "HSE06": -0.45, "PBEsol": -0.42}, "shift_from_the_mean_line_of_all_its_sites_eV": {"r²SCAN": -0.67, "HSE06": -0.71, "PBEsol": -0.66}, "agreement_between_methods": "The three methods agree on the sign. They span 0.03 eV, or 7% of their mean size.", "parts_in_r²SCAN_eV": {"initial_state": -0.39, "screening": -0.03}, "alignment_and_images_included_in_r²SCAN_eV": -0.24, "reference_sites_in_r²SCAN": [{"share": 0.5, "neighbours": "4 Hf at 2.14 to 2.25 Å", "Bader_charge_e": -1.35, "shift_from_the_mean_eV": 0.24}, {"is_this_atom's": true, "share": 0.5, "neighbours": "3 Hf at 2.04 to 2.14 Å", "Bader_charge_e": -1.29, "shift_from_the_mean_eV": -0.24}]}], "structure_in_r²SCAN": {"shape": "One Al lies on a 7-fold site of Hf, with 6 O at 1.85 to 2.11 Å. One Zr lies on a 7-fold site of Hf, with 7 O at 2.04 to 2.33 Å. Those two atoms are 3.77 Å apart.", "largest_force_eV_per_Å": 0.02, "triplet_above_the_closed_shell_at_this_structure_and_k_point_eV": 4.65, "nearest_and_most_shifted_atoms": {"columns": "atom, x, y and z (Å from the defect's middle), Bader charge (e), and initial-state shift (eV; Al 2p, Hf 4f, O 1s and Zr 3d) from its own site in the perfect crystal, or for one of the defect's own atoms from its reference", "rows": ["Al1 -1.322 -1.306 0.308 +2.52 +0.02", "Zr2 1.322 1.306 -0.308 +2.66 -0.05", "O3 0.228 -2.315 0.424 -1.39 -0.45", "O4 -0.699 -0.595 1.990 -1.38 -0.41", "O5 -0.407 0.160 -0.583 -1.40 -0.39", "O6 0.234 2.873 0.416 -1.30 -0.11", "O7 -2.922 -0.182 0.995 -1.43 -0.48", "O8 -2.082 -2.510 -1.215 -1.42 -0.46", "O9 -2.474 -2.749 1.321 -1.40 -0.34", "O10 0.647 2.014 -2.187 -1.30 -0.13", "O11 2.094 -0.122 1.097 -1.36 -0.14", "O12 2.978 2.474 -1.295 -1.36 -0.22", "O13 2.521 -0.193 -1.527 -1.36 -0.15", "O14 2.560 2.415 1.324 -1.35 -0.18", "O15 -2.762 -0.002 -1.709 -1.30 -0.88", "Hf16 1.009 -1.658 2.294 +2.64 -0.29", "Hf17 -1.068 0.889 -2.482 +2.64 -0.38", "Hf18 -3.229 -1.602 -2.901 +2.64 -0.37"]}, "references": {"Al_Hf(-1)": "One Al lies on a 7-fold site of Hf, with 6 O at 1.85 to 2.12 Å.", "Zr_Hf(0)": "One Zr lies on a 7-fold site of Hf, with 7 O at 2.05 to 2.26 Å."}, "primitive_cell_Å": ["5.1136 0.0000 -0.0068", "0.0000 5.1816 0.0000", "-0.8647 0.0000 5.2237"], "supercell_matrix": [[-1, 2, -1], [1, 2, 1], [2, -1, -1]], "nearest_image_Å": 12.4}, "run_times": ["r²SCAN relaxation in VASP, with core levels and a triplet's single point, 3 runs (144 atoms): 491 to 743 s each on 16 vCPUs (AMD EPYC, Intel Xeon).", "r²SCAN relaxation of the perfect cell in VASP, with core levels and Bader charges (144 atoms): 341 s on 16 vCPUs (AMD EPYC).", "r²SCAN single point in VASP, and its Bader charges in critic2, 4 runs (144 atoms): 180 to 274 s each on 16 vCPUs (AMD EPYC, Intel Xeon).", "r²SCAN single points without a core hole and with each, in VASP, from a semilocal warm-up, 4 runs (144 atoms): 285 to 1,087 s each on 16 vCPUs (AMD EPYC, Intel Xeon).", "HSE06 single point without a core hole, in VASP, from a semilocal warm-up, 4 runs (144 atoms): 1,096 to 2,188 s each on 16 vCPUs (AMD EPYC, Intel Xeon).", "HSE06 single point with a core hole, in VASP, from a semilocal warm-up, 7 runs (144 atoms): 1,254 to 1,829 s each on 16 vCPUs (AMD EPYC, Intel Xeon).", "PBEsol single points without a core hole and with each, in VASP, from a semilocal warm-up, 4 runs (144 atoms): 373 to 669 s each on 16 vCPUs (AMD EPYC).", "PBEsol single point without a core hole, in VASP, from a semilocal warm-up (144 atoms): 222 s on 16 vCPUs (AMD EPYC)."]}